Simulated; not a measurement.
{"material": "amorphous SiO₂/largely crystalline HfO₂ with an oxide layer of 75% Ac and 25% Pm", "family": "dipole layers between amorphous silica and largely crystalline hafnia", "design": {"dopant": "Ac", "codopant": "Pm", "share": 25}, "added_cations_1e14_per_cm2": {"Ac": 5.44, "Pm": 1.81}, "method": "Learned potentials made this structure. NEP89 quenched the two films, and PET-MAD relaxed them, and then, with every mass set to 25 u, melted the middle of the stack at 5000 K, held it at 3200 K for 4.5 ps, cooled it to 1400 K in 9 ps and then to 100 K, and relaxed it. r²SCAN in our DFT code at 500 eV (PAW, Γ point, dipole correction) then relaxed it for up to 12 steps, towards 0.12 eV/Å. Atoms tagged 0 stayed where the potentials put them, and those tagged 2 moved as one body. The undoped stacks' and crystalline oxides' values were calculated beforehand in our DFT code, with the same PAW files. A threshold shift is the vacuum step of a blank, which is the same stack with a layer of HfO₂, less this stack's. The learned potential is poor for open 4f shells, so it melted La in place of Pm, and only the DFT relaxation tells the two apart. There Pm is trivalent, with its 4f electrons held in the core, so their levels are left out of the gap.", "check_against_measurements": "This method missed its check: for six elements, differences between mean shifts were 0.32 V off, where 0.25 was allowed and predicting no change gives 0.44. That supports a large change's direction, and not its size. The other quantities are unchecked. No measured shift was compared for Ac. No measured shift was compared for Pm.", "limits": "There is no silicon channel, gate metal or fixed charge, and the layer was put at the interface by hand. The potentials have no explicit long-range electrostatics. PET-MAD's energies favour large dipoles more than r²SCAN's do, so it probably exaggerates differences between layers. The slab's free faces can set its gap. The melt's height is fixed by an assumed volume for each oxide, which the added thickness mostly repeats.", "note": "This is one small glass. Its step scatters from glass to glass by 0.6 to 1.2 V, depending on the layer, so only the mean of many is a prediction. A state's shares are as our DFT code divides it among the atoms, and another division would give other shares.", "caution": "Some of these results are doubtful; see the notes after them.", "zero_of_the_shifts": "The blank only adds HfO₂ to HfO₂, which should shift nothing, yet its vacuum step lies 0.26 ± 0.05 V from that of the stack with no layer, for an unknown cause. So the zero of these shifts is unsure by about that much, and those from the blank were mostly more negative than the measured ones.", "threshold_shift_of_all_cells_V": {"mean": -0.536, "standard_error": 0.059, "cells": 127, "mean_from_the_stack_with_no_layer": -0.267}, "r2SCAN": {"vacuum_step_hafnia_less_silica_eV": -0.853, "slab_gap_eV": 3.583, "highest_filled_state_shares": {"Si": 0.01, "O": 0.92, "Hf": 0.02, "Ac": 0.06, "Pm": 0.0}, "lowest_empty_state_shares": {"Si": 0.02, "O": 0.54, "Hf": 0.1, "Ac": 0.27, "Pm": 0.07}, "threshold_shift_V": -0.988, "largest_force_left_eV_per_angstrom": 0.091, "dopants": {"Ac": {"effective_coordination_number": 5.18, "oxygen_bond_angstrom": 2.499, "share_of_its_oxygens_on_Si": 0.29, "share_of_its_oxygens_on_Hf": 0.5}, "Pm": {"effective_coordination_number": 4.98, "oxygen_bond_angstrom": 2.35, "share_of_its_oxygens_on_Si": 0.11, "share_of_its_oxygens_on_Hf": 0.56}}, "Si_O_Si_bridges": 47, "oxygens_on_one_Si": 3, "O_O_bonds": 0}, "structure_from_the_learned_potentials": {"cell_angstrom": [10.5, 10.5, 30.0], "elements": "Si O O O O Si Si O O O Si O Si O O Si Si O Si Si O O O O O O O Si O O Si O O O O O O O Si O Si Si O O Si O Si O O O O Si O O O O Si O O O Si O O Si O O Si O O Si Si Si O O O O Hf O O Hf Hf O O O O O Hf O O O O O Hf O O O Hf O O O O O O Hf O O Hf Hf Hf O O O O O Hf O O Hf Hf Hf O O Hf O O Hf O O O O Hf Hf O O Hf O Hf O Hf Hf O Hf Hf O O Ac O O Pm O Ac O O Ac Ac O O O Pm O Ac O O Ac", "tags": "11111010010010001101010101001101001111001001101010010010000111100101101111211121121112111212112221221111212212122111111222222121212211222212222211111111111111111111", "positions_angstrom": [[7.733, 3.216, 12.804], [5.465, 9.634, 13.072], [1.701, 7.946, 10.795], [7.563, 9.542, 11.973], [7.662, 4.87, 12.769], [1.683, 9.349, 6.045], [9.07, 7.078, 9.61], [3.358, 4.165, 8.641], [4.925, 0.256, 5.802], [8.59, 8.603, 9.81], [9.61, 0.079, 6.229], [5.833, 0.377, 8.269], [2.939, 2.017, 11.635], [0.012, 7.313, 8.921], [5.95, 8.423, 5.473], [5.747, 9.278, 8.539], [8.51, 2.224, 10.138], [3.204, 3.569, 12.167], [7.364, 8.308, 6.317], [3.728, 9.804, 13.021], [2.105, 6.207, 7.888], [0.708, 4.274, 12.64], [8.967, 1.576, 6.051], [3.48, 9.586, 14.623], [4.511, 8.769, 7.594], [5.719, 9.035, 10.15], [7.072, 8.589, 7.9], [4.584, 9.181, 6.0], [8.888, 0.688, 10.427], [1.292, 1.886, 11.87], [1.116, 0.447, 8.35], [6.916, 2.759, 14.102], [8.209, 4.13, 6.741], [3.106, 8.949, 5.322], [6.519, 7.217, 12.073], [2.661, 6.166, 12.505], [7.388, 2.727, 11.235], [3.754, 0.893, 12.439], [8.014, 2.541, 6.973], [8.266, 6.064, 8.642], [7.968, 6.416, 12.341], [0.682, 6.831, 7.517], [0.907, 7.991, 6.438], [10.175, 9.389, 11.737], [6.079, 8.808, 11.76], [1.533, 2.036, 8.335], [8.765, 9.702, 10.954], [8.243, 2.182, 8.545], [1.668, 4.981, 10.384], [2.145, 10.183, 7.357], [6.48, 2.259, 6.566], [1.216, 9.442, 11.185], [10.131, 0.107, 7.787], [10.202, 5.732, 6.861], [1.992, 9.706, 12.587], [7.892, 6.78, 6.148], [8.597, 5.654, 7.092], [3.987, 2.076, 7.375], [8.492, 9.428, 5.91], [8.977, 6.383, 11.063], [2.092, 4.747, 11.948], [3.702, 6.472, 10.043], [9.856, 3.091, 10.513], [5.31, 1.259, 7.006], [0.48, 10.253, 5.351], [3.39, 1.982, 10.072], [3.064, 2.584, 8.573], [1.296, 10.372, 9.872], [4.013, 8.384, 11.939], [2.675, 5.5, 9.208], [3.062, 7.253, 11.32], [0.029, 2.922, 11.988], [2.4, 0.213, 18.867], [7.264, 2.807, 20.726], [1.983, 9.361, 22.864], [8.671, 0.486, 18.649], [7.054, 9.741, 18.902], [3.701, 7.983, 21.097], [8.981, 9.361, 22.863], [3.837, 9.397, 19.683], [2.018, 6.895, 20.592], [3.733, 9.035, 24.677], [2.615, 8.054, 18.768], [5.522, 2.96, 18.882], [0.2, 0.283, 20.81], [1.978, 1.389, 22.663], [0.317, 4.236, 19.37], [0.235, 5.495, 21.01], [3.798, 5.424, 21.004], [5.482, 4.11, 22.863], [9.019, 5.559, 18.94], [8.983, 4.113, 22.866], [5.364, 6.707, 20.591], [5.227, 0.332, 19.026], [3.731, 1.342, 24.617], [0.231, 6.594, 24.628], [3.733, 10.474, 23.146], [8.777, 9.823, 15.098], [7.232, 6.593, 24.622], [1.983, 4.113, 22.861], [9.087, 3.085, 18.908], [7.182, 0.221, 20.868], [3.694, 0.269, 21.115], [5.492, 1.682, 20.555], [0.234, 3.783, 24.676], [8.327, 8.282, 19.382], [5.482, 7.889, 24.253], [0.231, 10.476, 23.147], [7.187, 4.2, 19.224], [7.23, 3.784, 24.678], [9.686, 3.514, 15.665], [0.231, 9.037, 24.676], [8.98, 1.39, 22.666], [0.261, 2.771, 20.796], [3.751, 4.134, 19.198], [5.428, 5.461, 19.019], [1.872, 2.906, 18.818], [9.027, 1.595, 20.44], [9.113, 6.867, 20.508], [8.981, 7.89, 24.254], [8.983, 6.641, 22.669], [3.733, 6.593, 24.625], [5.481, 2.638, 24.252], [5.479, 1.388, 22.666], [0.231, 1.343, 24.619], [1.931, 1.537, 20.476], [7.23, 9.034, 24.677], [0.569, 4.923, 17.321], [5.48, 6.636, 22.669], [6.507, 9.843, 16.92], [8.982, 2.638, 24.252], [1.981, 7.89, 24.257], [1.026, 8.185, 16.377], [7.234, 5.728, 20.907], [0.232, 5.228, 23.154], [5.483, 9.36, 22.861], [3.733, 5.227, 23.152], [7.232, 1.342, 24.624], [9.117, 5.085, 16.778], [7.232, 5.225, 23.151], [1.98, 6.641, 22.672], [1.982, 2.638, 24.249], [7.233, 10.476, 23.15], [3.732, 3.784, 24.677], [0.422, 0.965, 16.584], [2.748, 6.626, 16.847], [2.106, 5.484, 19.194], [0.334, 7.928, 20.287], [5.376, 4.157, 15.693], [5.567, 8.29, 19.338], [10.498, 8.612, 14.335], [8.668, 7.233, 13.52], [3.686, 2.71, 20.668], [0.29, 9.497, 18.286], [4.088, 0.271, 16.557], [5.002, 6.418, 15.654], [3.52, 4.375, 17.169], [7.307, 4.174, 17.145], [1.471, 2.93, 16.295], [8.627, 6.826, 16.124], [6.86, 8.091, 15.164], [9.286, 2.574, 12.981], [3.842, 2.222, 15.679], [8.558, 1.453, 16.082]]}, "structure_after_r2SCAN": {"cell_angstrom": [10.5, 10.5, 30.0], "elements": "Si O O O O Si Si O O O Si O Si O O Si Si O Si Si O O O O O O O Si O O Si O O O O O O O Si O Si Si O O Si O Si O O O O Si O O O O Si O O O Si O O Si O O Si O O Si Si Si O O O O Hf O O Hf Hf O O O O O Hf O O O O O Hf O O O Hf O O O O O O Hf O O Hf Hf Hf O O O O O Hf O O Hf Hf Hf O O Hf O O Hf O O O O Hf Hf O O Hf O Hf O Hf Hf O Hf Hf O O Ac O O Pm O Ac O O Ac Ac O O O Pm O Ac O O Ac", "tags": "11111010010010001101010101001101001111001001101010010010000111100101101111211121121112111212112221221111212212122111111222222121212211222212222211111111111111111111", "positions_angstrom": [[7.676, 3.249, 12.74], [5.487, 9.734, 12.957], [1.782, 7.981, 10.713], [7.564, 9.484, 11.951], [7.583, 4.877, 12.641], [1.683, 9.349, 6.045], [9.073, 7.071, 9.612], [3.358, 4.165, 8.641], [4.925, 0.256, 5.802], [8.586, 8.594, 9.789], [9.61, 0.079, 6.229], [5.833, 0.377, 8.269], [2.915, 2.055, 11.628], [0.012, 7.313, 8.921], [5.95, 8.423, 5.473], [5.747, 9.278, 8.539], [8.498, 2.194, 10.137], [3.168, 3.623, 12.085], [7.364, 8.308, 6.317], [3.763, 9.852, 13.001], [2.105, 6.207, 7.888], [0.666, 4.319, 12.59], [8.967, 1.576, 6.051], [3.601, 9.65, 14.61], [4.511, 8.769, 7.594], [5.67, 9.056, 10.122], [7.072, 8.589, 7.9], [4.584, 9.181, 6.0], [8.88, 0.662, 10.427], [1.267, 1.907, 11.884], [1.116, 0.447, 8.35], [6.9, 2.852, 14.079], [8.209, 4.13, 6.741], [3.106, 8.949, 5.322], [6.469, 7.192, 11.9], [2.621, 6.194, 12.468], [7.349, 2.683, 11.203], [3.744, 0.963, 12.459], [8.014, 2.541, 6.973], [8.266, 6.064, 8.642], [7.901, 6.425, 12.262], [0.682, 6.831, 7.517], [0.907, 7.991, 6.438], [10.214, 9.357, 11.681], [6.051, 8.789, 11.706], [1.533, 2.036, 8.335], [8.779, 9.672, 10.954], [8.243, 2.182, 8.545], [1.614, 5.02, 10.338], [2.145, 10.183, 7.357], [6.48, 2.259, 6.566], [1.252, 9.445, 11.152], [10.131, 0.107, 7.787], [10.202, 5.732, 6.861], [2.056, 9.716, 12.532], [7.892, 6.78, 6.148], [8.597, 5.654, 7.092], [3.987, 2.076, 7.375], [8.492, 9.428, 5.91], [8.993, 6.361, 11.044], [2.046, 4.783, 11.897], [3.729, 6.438, 10.042], [9.833, 3.076, 10.504], [5.31, 1.259, 7.006], [0.48, 10.253, 5.351], [3.379, 1.972, 10.067], [3.064, 2.584, 8.573], [1.309, 10.4, 9.862], [4.064, 8.365, 11.955], [2.675, 5.5, 9.208], [3.103, 7.263, 11.298], [0.003, 2.947, 11.984], [2.678, 0.835, 18.606], [7.509, 3.435, 20.435], [2.23, 10.012, 22.57], [8.923, 1.109, 18.37], [7.313, 10.375, 18.62], [3.96, 8.616, 20.845], [9.228, 10.012, 22.568], [4.106, 10.021, 19.425], [2.275, 7.534, 20.285], [3.98, 9.686, 24.383], [2.901, 8.673, 18.521], [5.751, 3.602, 18.615], [0.452, 0.911, 20.543], [2.226, 2.039, 22.368], [0.566, 4.866, 19.096], [0.484, 6.124, 20.729], [4.043, 6.057, 20.725], [5.729, 4.76, 22.568], [9.261, 6.169, 18.664], [9.23, 4.764, 22.572], [5.612, 7.33, 20.298], [5.48, 0.964, 18.728], [3.979, 1.993, 24.323], [0.478, 7.245, 24.333], [3.981, 11.125, 22.852], [9.04, 10.12, 14.85], [7.48, 7.244, 24.328], [2.23, 4.764, 22.567], [9.332, 3.72, 18.634], [7.422, 0.853, 20.59], [3.961, 0.905, 20.836], [5.734, 2.311, 20.254], [0.482, 4.434, 24.382], [8.575, 8.895, 19.089], [5.729, 8.539, 23.958], [0.478, 11.127, 22.853], [7.429, 4.832, 18.946], [7.478, 4.434, 24.384], [9.968, 4.014, 15.376], [0.478, 9.687, 24.382], [9.227, 2.04, 22.372], [0.508, 3.392, 20.509], [3.98, 4.752, 18.937], [5.656, 6.106, 18.72], [2.126, 3.517, 18.563], [9.277, 2.226, 20.137], [9.363, 7.487, 20.207], [9.228, 8.54, 23.959], [9.23, 7.291, 22.374], [3.981, 7.244, 24.33], [5.729, 3.288, 23.958], [5.727, 2.039, 22.372], [0.479, 1.994, 24.325], [2.18, 2.15, 20.182], [7.477, 9.685, 24.383], [0.812, 5.438, 17.072], [5.727, 7.287, 22.375], [6.749, 10.441, 16.656], [9.229, 3.288, 23.958], [2.228, 8.541, 23.962], [1.246, 8.602, 16.245], [7.474, 6.357, 20.626], [0.48, 5.879, 22.859], [5.73, 10.01, 22.566], [3.98, 5.877, 22.857], [7.48, 1.992, 24.329], [9.376, 5.541, 16.51], [7.48, 5.876, 22.857], [2.228, 7.291, 22.378], [2.229, 3.288, 23.954], [7.48, 11.126, 22.855], [3.979, 4.434, 24.382], [0.748, 1.504, 16.357], [3.127, 7.245, 16.549], [2.356, 6.108, 18.91], [0.578, 8.546, 20.037], [5.581, 4.559, 15.576], [5.845, 8.931, 19.103], [10.572, 8.571, 14.253], [8.569, 7.256, 13.426], [3.928, 3.334, 20.405], [0.556, 10.068, 18.007], [4.289, 0.818, 16.254], [5.326, 6.746, 15.325], [3.758, 4.933, 16.916], [7.514, 4.746, 16.875], [1.716, 3.482, 16.161], [9.036, 7.321, 15.888], [7.042, 8.532, 14.99], [9.242, 2.613, 12.964], [3.892, 2.8, 15.403], [8.878, 1.837, 15.726]]}, "notes_on_the_results": {"known_limit": "Where our DFT code holds a lanthanide's 4f shell in the core, it uses pslibrary's PAW files with an added f projector. That projector was set by agreement with VASP, so a repeat in VASP isn't wholly independent. "}, "run_times": ["melt and quench of 2 cells with the learned potential PET-MAD, 64 runs (164 atoms): 2,032 to 6,404 s each on 4 vCPUs (AMD EPYC, Intel Xeon).", "r²SCAN relaxation in our DFT code, 127 runs (164 atoms): 385 to 2,608 s each on 16 vCPUs (AMD EPYC, Intel Xeon).", "HSE06 single point in our DFT code, 4 runs (164 atoms): 927 to 1,540 s each on 16 vCPUs (AMD EPYC)."]}